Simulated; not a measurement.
{"formula": "Ca3SnH2", "space_group": "Cmcm", "property": "electric field gradients and quadrupole couplings", "method": {"name": "r²SCAN", "program": "dft", "known_error": "In our tests on 74 crystals, 83 quadrupole couplings of various elements lay typically 10% from the measured ones, and within 25% four times in five, though small ones can be far off."}, "notes": ["The gradients are for atoms at rest. Vzz is the tensor's principal value of largest size. A coupling is the size of eQVzz/h, for the isotope's tabulated quadrupole moment Q (Stone, IAEA, INDC(NDS)-0833, 2021). A site's number counts its element's sites in the structure's order.", "Spin–orbit coupling is left out, which can move the gradients at and beside Sn. In our tests it moved some heavy elements' by next to nothing, and Bi's in Bi₂Se₃ by over half.", "Our tests had no ²H."], "caution": "The crystal's structure or ground state is in some doubt; see the notes after the results.", "structure": {"cell": {"a": 8.852, "b": 11.364, "c": 5.233}, "sites": [["Ca", "4c", 0, 0.1094, 0.25], ["Ca", "8g", 0.2027, 0.3891, 0.25], ["Sn", "4c", 0, 0.6932, 0.25], ["H", "8e", 0.1516, 0, 0]], "relaxed_in": "r²SCAN", "starting_structure": "a measured one from the Crystallography Open Database"}, "values": {"sites": {"Ca1": {"Vzz_1e21_V_per_m2": 1.96, "asymmetry": 0.53, "Vzz_axis": "along a", "isotope": "43Ca", "quadrupole_coupling_size_MHz": 1.94, "highest_NQR_line_MHz": 0.403}, "Ca2": {"Vzz_1e21_V_per_m2": 2.61, "asymmetry": 0.31, "Vzz_axis": "at 85° to the line to its nearest atom, an H", "isotope": "43Ca", "quadrupole_coupling_size_MHz": 2.58, "highest_NQR_line_MHz": 0.547}, "Sn": {"Vzz_1e21_V_per_m2": -6.12, "asymmetry": 0.13}, "H": {"Vzz_1e21_V_per_m2": -0.039, "asymmetry": 0.0, "isotope": "2H", "quadrupole_coupling_size_MHz": 0.0027, "highest_NQR_line_MHz": 0.002}}}, "ground_state": {"method": "r²SCAN", "program": "dft", "energy_above_hull_meV_per_atom": 0, "magnetic_order": "none"}, "notes_on_the_results": {"notes": ["The remaining notes are on the crystal's structure and ground state.", "In r²SCAN, a gap as narrow as this crystal's is often half the real one, or less."]}, "run_times": {"this_property": ["r²SCAN single point with electric field gradients (12 atoms, 175 k-points): 9 s on 4 vCPUs (AMD EPYC)."]}}